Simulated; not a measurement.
{"formula": "Ti5FeRh4", "space_group": "P4/mmm", "property": "electric field gradients and quadrupole couplings", "method": {"name": "r²SCAN", "program": "dft", "known_error": "In our tests on 74 crystals, none a known magnet or with a U, 83 quadrupole couplings lay typically 10% from the measured ones, but small ones can be far off, and in four salts with nearly degenerate d orbitals Fe's Mössbauer splittings were mostly 1.6 to 3 times too large."}, "notes": ["The gradients are for atoms at rest. Vzz is the tensor's principal value of largest size. A coupling is the size of eQVzz/h, for the isotope's tabulated quadrupole moment Q (Stone, IAEA, INDC(NDS)-0833, 2021). A site's number counts its element's sites in the structure's order.", "The gradients are those of the magnetic state, whose order, uneven filling of the orbitals or slight distortion can give a site a gradient or an asymmetry that the structure's symmetry forbids. Where it makes a site's atoms differ, the largest is given. An NQR line leaves out the hyperfine field of that order, which would split it.", "The remaining notes are on the crystal's structure and ground state.", "r²SCAN puts the magnetic metals Cr, Fe and Co too low in energy beside many of their compounds, so one that has been made can seem unstable, most of all where that element is among its competing phases.", "r²SCAN can give a metal moments that are too large, or that the real one lacks, and can choose the wrong order."], "caution": "Some of these results are doubtful; see the notes after them.", "structure": {"cell": {"a": 2.986, "c": 16.219}, "sites": [["Ti", "1a", 0, 0, 0], ["Ti", "2g", 0, 0, 0.2065], ["Ti", "2g", 0, 0, 0.41], ["Fe", "1d", 0.5, 0.5, 0.5], ["Rh", "2h", 0.5, 0.5, 0.1097], ["Rh", "2h", 0.5, 0.5, 0.3071]], "relaxed_in": "r²SCAN", "starting_structure": "a calculated one from the Alexandria database"}, "values": {"sites": {"Ti1": {"Vzz_1e21_V_per_m2": -0.69, "asymmetry": 0.0, "Vzz_axis": "along c", "isotope": "49Ti", "quadrupole_coupling_size_MHz": 4.12, "highest_NQR_line_MHz": 0.882}, "Ti2": {"Vzz_1e21_V_per_m2": 0.18, "asymmetry": 0.0, "Vzz_axis": "along c", "isotope": "49Ti", "quadrupole_coupling_size_MHz": 1.06, "highest_NQR_line_MHz": 0.228}, "Ti3": {"Vzz_1e21_V_per_m2": -0.38, "asymmetry": 0.0, "Vzz_axis": "along c", "isotope": "49Ti", "quadrupole_coupling_size_MHz": 2.3, "highest_NQR_line_MHz": 0.492}, "Fe": {"Vzz_1e21_V_per_m2": 2.65, "asymmetry": 0.0}, "Rh1": {"Vzz_1e21_V_per_m2": 1.27, "asymmetry": 0.0}, "Rh2": {"Vzz_1e21_V_per_m2": null}}}, "ground_state": {"method": "r²SCAN", "program": "dft", "energy_above_hull_meV_per_atom": 17, "magnetic_order": "ferrimagnetic"}, "notes_on_the_results": {"notes": ["In 10²¹ V/m², Vzz comes out as +0.35 (asymmetry 0.00) at Rh2. That isn't given as a value, since it changes much with the k-points.", "At Ti2, a coarser mesh of k-points changes the gradient by 8%.", "At Fe and Rh1, a coarser mesh of k-points may change the gradient by up to a quarter, or by 0.04 × 10²¹ V/m² where it is small."]}, "run_times": {"this_property": ["r²SCAN single point with electric field gradients, 2 runs (10 atoms, spin-polarised): 51 s (1,350 k-points) and 86 s (2,888 k-points) on 16 vCPUs (AMD EPYC)."]}}